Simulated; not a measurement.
{"formula": "Sr3Ti2O7", "space_group": "I4/mmm", "property": "relaxed structure and ground state", "method": {"name": "PBEsol", "program": "VASP 6.6.1", "in_general": "The crystal is relaxed with density functional theory in VASP, a plane-wave PAW code, using PBEsol, a GGA functional, with spin. DFT starts from a learned potential's guess (PET-MAD or PET-OMat) where that lies near the starting structure, and from the starting structure too where the guess goes far. A few collinear magnetic orders are tried wherever a moment survives, and the relaxation keeps the starting symmetry unless such an order lowers it. All this is at 0 K, for perfectly ordered crystals, without zero-point energy, spin–orbit coupling, a Hubbard U or long-range dispersion forces. VASP gives the energies, forces and stresses, and our own optimiser moves the atoms and the cell, with the stress corrected for the finite cutoff."}, "structure": {"cell": {"a": 3.886, "c": 20.222}, "sites": [["Sr", "2a", 0, 0, 0], ["Sr", "4e", 0, 0, 0.1842], ["Ti", "4e", 0, 0, 0.4022], ["O", "2b", 0, 0, 0.5], ["O", "4e", 0, 0, 0.3059], ["O", "8g", 0, 0.5, 0.0962]], "relaxed_in": "PBEsol", "starting_structure": "a measured one from the Crystallography Open Database", "before_relaxation": {"space_group": "I4/mmm", "cell": {"a": 3.899, "c": 20.4}, "sites": [["Sr", "2a", 0, 0, 0], ["Sr", "4e", 0, 0, 0.185], ["Ti", "4e", 0, 0, 0.405], ["O", "2b", 0, 0, 0.5], ["O", "4e", 0, 0, 0.31], ["O", "8g", 0, 0.5, 0.095]]}}, "values": {"volume_Å3_per_atom": 12.73, "density_g_per_cm3": 5.12, "formation_energy_eV_per_atom": -3.208, "band_gap_eV": 1.92, "least_direct_gap_eV": 2.17, "magnetic_order": "none"}, "measured": ["Measured at an unlisted temperature: a = 3.899 Å and c = 20.400 Å (Roczniki Chemii 33, 239, 1959; COD 1530317). The relaxed volume is 1.5% smaller. In the measured cell, the relaxed fractional coordinates put every atom within 0.09 Å of its measured place."], "notes_on_the_results": {"notes": ["Relaxed Sr₃Ti₂O₇: space group I4/mmm, 12 atoms in the primitive cell, 12.73 Å³ per atom, 5.12 g/cm³", "Neighbours: Sr1 has 12 O at 2.75 Å [SrO₁₂ cuboctahedron]. Sr2 has 9 O (1 at 2.46, 4 at 2.63 and 4 at 2.76 Å). Ti has 6 O (4 at 1.94, 1 at 1.95 and 1 at 1.98 Å) [TiO₆ octahedron]. O1 has 2 Ti at 1.98 Å (180° apart) and 4 Sr at 2.75 Å. O2 has 1 Ti at 1.95 Å and 5 Sr (1 at 2.46 and 4 at 2.76 Å). O3 has 2 Ti at 1.94 Å (178° apart) and 4 Sr (2 at 2.63 and 2 at 2.75 Å). The shortest Sr–Ti distance is 3.26 Å, Sr–Sr 3.73 Å and Ti–Ti 3.89 Å.", "Formation energy: −3.208 eV per atom, from fcc Sr (space group Fm-3m), ω-Ti (space group P6/mmm; PBEsol puts this form 14 meV per atom lower than hcp Ti) and O₂ molecules.", "Magnetism: no moments survive from a start with parallel spins.", "Band gap (PBEsol): 1.92 eV, indirect, from the zone-boundary point k = (0.5, 0.5, 0) to Γ. The least direct gap is 2.17 eV, at Γ. Here k is in the reciprocal axes of the conventional cell."]}, "run_times": {"this_calculation": ["VASP, PBEsol single point, 2 runs (12 atoms): 32 s (128 k-points) and 64 s (49 k-points, spin-polarised, light settings) on 16 vCPUs (AMD EPYC).", "The learned potential PET-OMat, finite-difference Hessian to precondition DFT's relaxation (12 atoms): 11 s on 4 vCPUs (AMD EPYC).", "VASP, PBEsol relaxation (12 atoms, 49 k-points, 3 steps): 48 s on 16 vCPUs (AMD EPYC).", "VASP, PBEsol single point with band energies (12 atoms, 72 k-points, bands at 76 k-points): 63 s on 16 vCPUs (AMD EPYC).", "Together these used 56 vCPU-minutes."]}}